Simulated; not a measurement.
{"step": "Zr(MeCp)* → Zr(cyclo[C(CH2)CHCHCHCH])* + H*", "abbreviations": {"MeCp": "methylcyclopentadienyl, C6H7"}, "face": "D0₂₃-ZrAl₃(110)", "about": "Part of a network of reactions for the thermal atomic layer deposition of ZrAl3 on itself. The slab was cut from the crystal at rev-vdW-DF2's lattice (a = 4.007, c = 17.296 Å), and is 8.6 Å thick, with its lowest 57% of atoms held and Al outermost. In rev-vdW-DF2 it had the lowest surface energy of 26 endings of 5 low-index faces that aren't polar, each in its smallest cell, at chemical potentials midway between those of the film's equilibria with its two neighbouring solids. In rev-vdW-DF2's tests of this slab with Cl, CO and an adatom, a finer k-mesh than the energies' moved an energy of adsorption by up to 0.03 eV (1.9%), a wider cell (where the site was the same) by 0.01 eV (0.7%), and more held layers by 0.05 eV (3.6%), where the percentages are of those energies' mean size. The film is taken to be this form of the crystal, though it may grow in another, or be amorphous.", "method": "Plane-wave PAW DFT in our DFT code. rev-vdW-DF2 made the structures and vibrations, from starts that learned potentials proposed, and r²SCAN+rVV10, optB88-vdW and RPBE are single points on those structures. optB88-vdW is close kin to rev-vdW-DF2, so their agreement shows little, and RPBE has no dispersion, so it binds large fragments too weakly. A star marks what is adsorbed. Each fragment is alone in its cell on a clean face, where a film that grows is crowded and rough. Energies are electronic, with no zero-point energy unless they say so. The slab is Al66Zr18, with its lowest 48 atoms held, in a cell of 1.47 nm² by 27.5 Å, with a dipole correction. Its k-mesh is 2×2 shifted for structures and 3×3 shifted for energies, which are extrapolated from a Gaussian smearing of 0.2 eV. Each energy had a search for lower electronic states. rev-vdW-DF2's also tested for a magnet, and the other methods have spin only where it found one. Wavenumbers are with the slab held still, so by the reduced mass the stretch of a bond to one of its atoms is too low, by up to about half where that atom is much the lighter. Reactants and products are each at their lowest found, and apart, from runs that aren't among those timed here. Atoms count as bonded within 1.22 times the sum of their covalent radii plus 0.1 Å, and hollows of different stacking aren't told apart.", "search": "The learned potential PET-MAD began 18 scans and 40 guesses with the bonds half made, and refined the lowest, which it also tried at 24 other places. Another learned potential climbed from 32 copies of the lowest tops. DFT tried 3 of the lowest paths, and a lower one may exist. Moves between sites and conformers are taken to be faster than the step. One calculator jumped between all these structures, which is the likely cause of any warning on its trajectory's energy.", "known_errors": ["Against 15 barriers of small molecules on Ru, Rh, Ir and NiAl, derived from measurements (three are those of functionals that match molecular beams, one of them RPBE), the mean absolute error was 0.41 eV (46% of the mean size) in rev-vdW-DF2, 0.50 (55%) in r²SCAN+rVV10, 0.35 (39%) in optB88-vdW and 0.16 (18%) in RPBE. On average rev-vdW-DF2 put the 7 from the gas 0.56 eV (77%) too low, the 5 splittings on the surface 0.29 eV (31%) too low and the 3 recombinations 0.28 eV (22%) too high. In rev-vdW-DF2, 29 differences between them of over 0.2 eV (0.87 on average) were 58% off, and 86% had the right sign. So rev-vdW-DF2 missed our pass mark (0.2 eV and 25%, with differences under 50% off and 85% right in sign). RPBE met it. Trends between faces are barely tested. No measured case had a halogen, a precursor or a large ligand, or was on Mo or a silicide.", "In all 26 whole reactions that were checked against tabulated enthalpies (of metal halides, carbonyls and RuO₄), all four methods put the way from the gaseous precursor to the film too far uphill, by a mean 1.6 to 1.9 eV a molecule (47% to 57% of the mean size). Their spread doesn't show this error, and how it's shared among the steps is unknown.", "A random 162 steps were searched again on PET-MAD alone, about three times as hard and from another seed. In rev-vdW-DF2 its top was over 0.1 eV lower (about 14% of a typical barrier) in 24, and that much higher in 11. Only 10 of the lower ones were converged saddles that lead to the products, and those were at most 0.5 eV lower.", "As a test of the program alone, VASP made r²SCAN+rVV10 single points on the same structures for 1099 steps of smaller fragments without spin. Its barriers differed from our DFT code's by a mean 0.004 eV (0.6% of their mean size), and by at most 0.03."], "outcome": "The top is a saddle that was converged on DFT's forces, with a negative curvature along its mode. DFT relaxations from its two sides gave the structures before and after it. Those could stop at 0.05 eV/Å, so either may be a shelf and no true minimum.", "top_above_the_reactants_eV": {"rev-vdW-DF2": 0.93, "r²SCAN+rVV10": 1.0, "optB88-vdW": 1.0, "RPBE": 1.11, "range": "0.18 eV, 18% of their mean size (0.07 eV without RPBE)"}, "reaction_energy_eV": {"rev-vdW-DF2": 0.27, "r²SCAN+rVV10": 0.26, "optB88-vdW": 0.31, "RPBE": 0.44, "range": "0.18 eV, 56% of their mean size (0.05 eV without RPBE)", "signs": "agree"}, "rates": {"about": "By transition-state theory, at kT/h over the highest in free energy of the top and the two sides, with no tunnelling, diffusion or count of equivalent paths. Where two fragments meet, a constant is per site, and is to be multiplied by both coverages. The adsorbate's atoms vibrate harmonically on a rigid slab, with imaginary modes and those under 50 cm⁻¹ raised to that, which understates the entropy of what is loosely bound.", "°C": [200, 300, 400], "forward": {"rev-vdW-DF2_zero_point_change_to_the_top_eV": -0.15, "rev-vdW-DF2_prefactor_over_the_top_at_300_°C_per_s": "1.2e+12", "log10_rate_constant_per_s": {"rev-vdW-DF2": [3.8, 5.2, 6.3], "r²SCAN+rVV10": [3.0, 4.6, 5.7], "optB88-vdW": [3.0, 4.6, 5.8], "RPBE": [1.8, 3.7, 4.9], "range": [2.0, 1.5, 1.4], "range_without_RPBE": [0.8, 0.6, 0.6]}}, "backward": {"rev-vdW-DF2_zero_point_change_to_the_top_eV": -0.01, "rev-vdW-DF2_prefactor_over_the_top_at_300_°C_per_s": "9.4e+12", "log10_rate_constant_per_s": {"rev-vdW-DF2": [6.0, 7.3, 8.1], "r²SCAN+rVV10": [5.0, 6.5, 7.5], "optB88-vdW": [5.7, 7.0, 7.9], "RPBE": [5.9, 7.2, 8.1], "range": [1.0, 0.8, 0.6], "range_without_RPBE": [1.0, 0.8, 0.6]}}}, "in_rev-vdW-DF2": {"apart": {"Zr(MeCp)*": "Zr to 5 Al", "Zr(cyclo[C(CH2)CHCHCHCH])*": "Zr to 5 Al; C to 1 Al", "H*": "H to 2 Al"}, "along_the_path": {"before": {"eV_against_the_top_on_the_structures_mesh": -0.94, "parting_C2–H5_Å": 1.1, "bonded": "Zr to 5 Al"}, "top": {"eV_against_the_top_on_the_structures_mesh": 0.0, "parting_C2–H5_Å": 1.66, "bonded": "Zr to 5 Al; H to 1 Al"}, "after": {"eV_against_the_top_on_the_structures_mesh": -0.76, "parting_C2–H5_Å": 3.28, "bonded": "Zr to 5 Al; C to 1 Al; H to 1 Al"}}, "at_the_top": {"bonds_to_the_slab_Å": {"Zr1–Al(s)": [2.82, 2.84, 2.87, 3.0, 3.02], "H5–Al(s)": [2.03]}, "own_bonds_Å": {"Zr1–C2": 2.56, "Zr1–H5": 1.96, "Zr1–C6": 2.3, "C2–C6": 1.44, "Zr1–C7": 2.44, "C6–C7": 1.44, "Zr1–C9": 2.58, "C7–C9": 1.42, "Zr1–C11": 2.58, "C9–C11": 1.42, "Zr1–C13": 2.41, "C6–C13": 1.45, "C11–C13": 1.42}, "bader_charge_e": 0.25, "bader_charges_e": {"Zr1": 1.27, "C2": -0.14, "C6": -0.12, "C7": -0.17, "C9": -0.14, "C11": -0.12, "C13": -0.17}, "work_function_eV": {"clean": 4.21, "with_it": 4.08}, "largest_move_of_a_slab_atom_Å": 0.37, "wavenumbers_cm-1": "979i 46 52 79 108 132 148 266 288 320 365 450 579 593 652 729 734 770 798 828 838 864 921 946 1023 1028 1038 1055 1218 1245 1314 1362 1403 1416 1444 1501 3011 3095 3127 3134 3142 3150", "structure_Å": "Zr1 0.00 0.00 1.33; C2 1.29 1.51 2.94; H3 0.94 2.54 2.85; H4 2.35 1.43 3.20; H5 1.78 0.79 1.54; C6 0.39 0.54 3.53; C7 0.74 -0.86 3.48; H8 1.74 -1.26 3.55; C9 -0.46 -1.61 3.29; H10 -0.54 -2.69 3.25; C11 -1.55 -0.70 3.27; H12 -2.60 -0.97 3.16; C13 -1.05 0.62 3.41; H14 -1.63 1.54 3.39; Al(s) 0.01 0.01 -1.49; Al(s) 0.54 -2.52 0.07; Al(s) 2.54 -0.49 0.16; Al(s) -0.55 2.55 -0.20; Al(s) -2.52 0.53 -0.22"}}, "run_times": ["a search for a fragment's poses with the learned potential PET-MAD (98 atoms): 733 s on 16 vCPUs (AMD EPYC).", "a search for a step's saddles with the learned potential PET-MAD (98 atoms): 1,942 s on 16 vCPUs (AMD EPYC).", "rev-vdW-DF2 search for a saddle and its ends in our DFT code, with the learned potential PET-MAD choosing the steps, 2 runs (98 atoms): 780 to 1,644 s each on 16 vCPUs (AMD EPYC, Intel Xeon).", "rev-vdW-DF2 relaxation of a slab in our DFT code (84 atoms): 34 s on 16 vCPUs (Intel Xeon).", "rev-vdW-DF2 single point on a slab in our DFT code, with a search for lower electronic states, 3 runs (84 to 98 atoms): 20 to 610 s each on 16 vCPUs (AMD EPYC, Intel Xeon).", "r²SCAN+rVV10 single point on a slab in our DFT code, with a search for lower electronic states, 2 runs (84 to 98 atoms): 112 to 159 s each on 16 vCPUs (AMD EPYC).", "optB88-vdW single point on a slab in our DFT code, with a search for lower electronic states, 2 runs (84 to 98 atoms): 43 to 71 s each on 16 vCPUs (AMD EPYC).", "RPBE single point on a slab in our DFT code, with a search for lower electronic states, 2 runs (84 to 98 atoms): 30 to 37 s each on 16 vCPUs (AMD EPYC).", "searches for saddles and their ends with a learned potential, and not DFT (98 atoms): 8 s on one shared H100.", "rev-vdW-DF2 force constants of an adsorbate by finite differences in our DFT code, 3 runs (98 atoms): 290 to 401 s each on 16 vCPUs (AMD EPYC)."]}